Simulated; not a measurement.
{"film": "amorphous In₂O₃", "defect": "one added O", "series": "Added O atoms in amorphous In₂O₃, from site to site", "method": "Plane-wave PAW DFT in our DFT code, at the one k-point (¼, ¼, ¼) and at the film's own fixed lattice. r²SCAN found the structures, with the middle of a smooth cutoff at 330 eV in the searches and then at 540 eV. HSE06, DD-PBE0 and HISS are single points at those structures, at 510 eV. DD-PBE0 has 1/ε∞ = 0.243 of exact exchange, by the film's calculated ε∞, and HISS is a double range-separated hybrid. An even number of electrons was relaxed without spin, and then tested for a lower magnetic state in r²SCAN, but in the hybrids only at a peroxide's saddles with a narrow gap. \"HSE06, relaxed\" is no single point, but has each structure converged again in HSE06. At each charge DFT relaxed starting structures about the site. Where a first round of those gave a form of the wanted sort, with an even number of electrons, a learned potential proposed more. The lowest form of that sort was taken, which needn't be the lowest in the cell. Where hops were searched, it then settled, step by step, into any lower minimum that it reaches with its charge kept, either over less than 0.2 eV or, if that minimum is no hop away, by a way no higher than its lowest hop. The film wasn't annealed about it. At −2 the added O is an oxide ion like the rest, and is taken to be the one that is left over when all O are matched to the perfect film's sites by the least movement. At 0 two O are bonded, as a peroxide. The first starts lay within about 3.5 Å of the chosen O, and were followed wherever they relaxed to. The charge −1, which has one hole within 4.2 Å of the added O, was searched from their forms. A single hole counts as trapped if two atoms have at least 0.45 of its spin in r²SCAN, by Hirshfeld's moments. r²SCAN tends to spread a hole, and to distort the film too little about it. It may find none where a hybrid would, and the hybrids' single points may bind one too weakly. That, or a missed form, would make the correlation energy U too low. So a hole was also relaxed in HSE06 directly, with the metals pushed back from one O near the defect, and the spin set there. It began from r²SCAN's lowest minimum, or from the form with no hole, and r²SCAN's starts may include its result. In \"HSE06, relaxed\", levels and comparisons between sites take the lower of the two forms, unless that hole went over 4.2 Å away. Where it's over 0.1 eV the lower, those comparisons leave out the other methods' values that involve this charge, as a film's means always do. They leave out those values in every method where HSE06's hole didn't stay at the defect, and r²SCAN's lies over 0.2 eV above one that spread or went elsewhere. A formation energy has the Fermi level at the same method's conduction edge, counts O from ½O₂ at rest, and has Kumagai and Oba's correction for a charge's images. A level (q/q′) is the Fermi level at which those charges' lowest forms tie. Unless they say otherwise, levels are counted from the same method's conduction edge in the perfect cell, with its atoms at rest, so a positive one is in the band. The valence edge is that cell's highest filled level, and a level under it means that the holes would rather be in the band. Two charges' forms may lie at different places, and what is calculated from both then includes the energy of that move. The edges are from a 2×2×2 mesh through Γ. Electrons that spread over more than a quarter of the atoms are the band's, and give no value. Atoms' charges and spins, lengths and harmonic wavenumbers are r²SCAN's, the last with all but the defect's own atoms held. A free energy adds the ideal gases, those atoms' modes and an O₂'s spin states, less the chosen O's three modes for each O of the film that those atoms include or replace, and no other change in the film's vibrations or edges. To see whether the glass itself had relaxed, each of r²SCAN's forms was undone and relaxed, which can miss a gain. A form one hop away wasn't, and may include one. It's the end of a hop that was recorded, and others may end lower. In, Ga and Zn count as bonded to O, F or N within 2.65, 2.35 and 2.5 Å, and to Cl within 0.35 more. Two anions are bonded within 2.1 Å, or 2.3 with Cl. A metal's count of O leaves out an added O₂. Its bond to O is broken or made if it passes that length by 0.15 Å on both sides. Coordinates are in Å from the middle of the defect's anions, or from the O that has most of a lone hole, as are a form's distances to the chosen site and to other forms. The film's change leaves out any atom that is added or taken out, with its bonds.", "film's_making": "The film is modelled by 7 cubic, periodic and stoichiometric cells of 180 atoms, with no surface and no hydrogen of their own. A learned potential cooled each from a melt, at 30 K/ps from 1,900 to 700 K, at no pressure. Most compositions were cooled more slowly, but those like this one then tend to crystallise. 5 more of this film's cells were dropped for beginning to crystallise. r²SCAN relaxed the cells to zero pressure, though a cube keeps a shear stress of about 1 GPa, and aged them: it put a vacancy (neutral, and +2) or a proton at each O, or a hydride beside each metal atom, relaxed, undid that and relaxed again, and kept any form that was over 0.04 eV lower with no O–O or metal–metal bond. A wider search can still find lower ones. A sputtered or ALD film isn't made so, and its structure may differ.", "known_errors": "At 30 sites of ten such defects in three compositions, r²SCAN's search was repeated with up to twice the starts and other random shakes. Of their 55 forms, 51 kept their energy within 0.05 eV. The other four differed by 0.3 to 0.5 eV (20 to 35% of r²SCAN's mean gap), two each way, so a search can miss a lower form. In cells four times as large, relaxed again in r²SCAN at the lower cutoff and with no new search, 55 formation energies moved by 0.13 eV, and 39 levels by 0.12 (root mean squares; both about 9% of that gap). Those of charged added O, of two holes and of two trapped electrons moved by up to 0.5. At the same structures, 16 r²SCAN levels differed in VASP by 0.04 eV, and 47 formation energies by 0.08 (root mean squares; 3 and 6% of that gap). From each method's conduction edge, 27 two-electron levels of added O, and of N, F or Cl in an O's place, lay on average 0.60 eV higher in r²SCAN than in the RPA with G₀W₀'s edge, and 0.42 higher in HSE06 (20 and 14% of G₀W₀'s gap). DD-PBE0's and HISS's differed from the RPA's by 2 and 4% of it (root mean squares).", "lab_check": "No energy or level of this defect in an amorphous film was compared with a measurement, so those and their trends with composition are unchecked. We found no sound measured energy of a peroxide of In, Ga or Zn. In crystals, the enthalpies of making Li₂O₂, SrO₂ and BaO₂ from their metals' oxides and O₂ were compared with measured ones, at 298 K and with r²SCAN's harmonic modes. HSE06's were too high by 0.29 eV for each added O (a root mean square; 49% of their size), which misses our bar of 0.2 eV, DD-PBE0's by 49%, HISS's by 41% and r²SCAN's by 27%. HSE06's changes between metals were off by 17% of the measured changes, within our bar of 50%. HSE06's gap of amorphous InGaZnO₄ is 21% under measured ones, and DD-PBE0's and HISS's are 8 to 9% over.", "cell": {"atoms": "In72 O108", "side_Å": 13.46, "film's_density_g/cm³": 6.77}, "site": "cell 3, site 100, an O that was chosen at random, apart from its cell's others", "cell's_gap_eV": {"r²SCAN": 0.95, "HSE06": 1.92, "DD-PBE0": 2.54, "HISS": 2.86, "HSE06, relaxed": 2.01}, "calculated_static_permittivity_in_the_correction": 15.9, "charges": [{"charge": "0", "starting_structures": "42", "it_is": "a peroxide ion", "bonds": ["O–O at 1.483 Å"], "its_anions": [{"atom": "O", "its_metals_(and_how_many_O_each_has)": "In at 2.20 Å (6 O), In at 2.49 Å (7 O), In at 2.58 Å (6 O), In at 2.65 Å (7 O)", "Bader_charge_e": -0.71}, {"atom": "O", "its_metals_(and_how_many_O_each_has)": "In at 2.21 Å (6 O), In at 2.27 Å (7 O), In at 2.31 Å (5 O)", "Bader_charge_e": -0.73}], "from_the_chosen_site_Å": 3.62, "film's_change": {"furthest_move": "O by 0.40 Å", "bonds_broken": "1 In–O"}, "atoms_within_3.5_Å_xyz": "O -0.38 0.64 0.04; O 0.38 -0.64 -0.04; In 1.27 -0.10 1.98; In 1.38 -0.56 -2.01; In -2.28 0.17 1.05; In -0.82 -2.39 -0.96; O -0.72 -0.75 2.50; O 1.31 1.64 -1.77; O -0.57 -0.17 -2.83; In -0.94 1.79 -2.10; In 1.22 2.65 0.12; O -2.56 -1.39 -0.55; O 2.99 0.67 0.92; O 0.88 2.23 2.13; O -2.81 1.55 -0.50; O 1.16 -2.67 -1.62; O -0.70 3.33 -0.59", "its_own_atoms'_wavenumbers_cm⁻¹": [879, 472, 411, 347, 265, 230], "formation_energy_eV": {"r²SCAN": 0.67, "HSE06": 0.89, "DD-PBE0": 0.88, "HISS": 0.82, "HSE06, relaxed": 0.89}, "to_add_for_a_free_energy_eV": {"against": "0.2 bar of O₂"}}, {"charge": "−1", "starting_structures": "16, of which 7 trapped their charge on other atoms", "its_anions": [{"atom": "O", "its_metals_(and_how_many_O_each_has)": "In at 2.20 Å (5 O), In at 2.28 Å (6 O), In at 2.30 Å (6 O), In at 2.40 Å (6 O)", "Bader_charge_e": -1.04, "spin": 0.44}], "atoms_with_at_least_0.1_of_the_hole's_spin": [{"atom": "O", "its_metals_(and_how_many_O_each_has)": "In at 2.20 Å (5 O), In at 2.28 Å (6 O), In at 2.30 Å (6 O), In at 2.40 Å (6 O)", "Bader_charge_e": -1.04, "spin": 0.44, "is_the_defect's_own_atom": true}, {"atom": "O", "its_metals_(and_how_many_O_each_has)": "In at 2.10 Å (6 O), In at 2.12 Å (5 O), In at 2.15 Å (6 O)", "Bader_charge_e": -1.09, "spin": 0.35, "from_the_first_Å": 2.35, "is_the_defect's_own_atom": false}], "from_the_chosen_site_Å": 6.16, "film's_change": {"furthest_move": "O by 0.94 Å", "move_over_0.5_Å": "2 O and 1 In", "bonds_broken": "3 In–O", "bonds_made": "3 In–O"}, "atoms_within_3.5_Å_xyz": "O 0.00 0.00 0.00; In -0.29 0.16 -2.17; In 0.27 2.15 0.72; In -1.36 -1.53 1.03; O -0.87 1.89 -1.09; In 2.14 -0.87 0.67; O 1.31 -2.17 -0.78; O 1.62 0.88 2.03; O 0.64 -2.03 1.84; O -2.94 -0.31 0.46; O 1.51 0.95 -2.74; O -1.49 -1.42 -2.66; O -1.21 2.25 2.27; O -1.82 -0.24 2.97", "formation_energy_eV": {"r²SCAN": 0.65, "HSE06": 0.99, "DD-PBE0": 0.72, "HISS": 0.58, "HSE06, relaxed": 0.93}, "of_which_the_images'_correction_in_r²SCAN_eV": 0.07, "the_hole_as_it_relaxed_in_HSE06_directly,_with_that_method's_lengths_and_spins": {"its_anions": [{"atom": "O", "its_metals_(and_how_many_O_each_has)": "In at 2.21 Å (5 O), In at 2.29 Å (6 O), In at 2.32 Å (6 O), In at 2.51 Å (6 O)", "spin": 0.59}], "atoms_with_at_least_0.1_of_the_hole's_spin": [{"atom": "O", "its_metals_(and_how_many_O_each_has)": "In at 2.21 Å (5 O), In at 2.29 Å (6 O), In at 2.32 Å (6 O), In at 2.51 Å (6 O)", "spin": 0.59, "is_the_defect's_own_atom": true}, {"atom": "O", "its_metals_(and_how_many_O_each_has)": "In at 2.09 Å (5 O), In at 2.10 Å (6 O), In at 2.15 Å (6 O)", "spin": 0.3, "from_the_first_Å": 2.28, "is_the_defect's_own_atom": false}], "from_the_chosen_site_Å": 6.13, "from_the_other_charges'_forms_Å": {"0": 8.7, "−2": 0.2}, "film's_change": {"furthest_move": "O by 1.01 Å", "move_over_0.5_Å": "2 O and 2 In", "bonds_broken": "4 In–O", "bonds_made": "3 In–O"}, "formation_energy_eV": {"HSE06, relaxed": 0.93}}}, {"charge": "−2", "starting_structures": "39", "it_is": "an oxide ion", "its_anions": [{"atom": "O", "its_metals_(and_how_many_O_each_has)": "In at 2.16 Å (5 O), In at 2.17 Å (5 O), In at 2.20 Å (6 O), In at 2.25 Å (6 O)", "Bader_charge_e": -1.28}], "from_the_chosen_site_Å": 6.19, "film's_change": {"furthest_move": "O by 1.17 Å", "move_over_0.5_Å": "3 O and 1 In", "bonds_broken": "4 In–O", "bonds_made": "5 In–O"}, "atoms_within_3.5_Å_xyz": "O 0.00 0.00 0.00; In 0.14 2.06 0.63; In -0.51 0.38 -2.07; In 1.93 -0.86 0.60; In -1.44 -1.40 1.01; O -1.07 2.13 -1.11; O 1.20 -2.29 -0.80; O 1.45 0.93 2.11; O 0.51 -2.03 1.84; O -3.03 -0.17 0.44; O 1.33 1.08 -2.72; O -1.61 -1.26 -2.64; O 3.32 0.41 -0.52", "its_own_atoms'_wavenumbers_cm⁻¹": [529, 439, 356], "formation_energy_eV": {"r²SCAN": -0.13, "HSE06": -0.16, "DD-PBE0": -0.71, "HISS": -1.15, "HSE06, relaxed": -0.23}, "of_which_the_images'_correction_in_r²SCAN_eV": 0.31, "to_add_for_a_free_energy_eV": {"against": "0.2 bar of O₂", "100 °C": 0.39}}], "between_the_charges'_forms_in_r²SCAN_Å": {"0 and −1": 8.7, "0 and −2": 8.8, "−1 and −2": 0.2}, "levels_from_the_conduction_edge_eV": {"(0/−2)": {"r²SCAN": -0.4, "HSE06": -0.52, "DD-PBE0": -0.8, "HISS": -0.98, "HSE06, relaxed": -0.56}, "(0/−1)": {"r²SCAN": -0.02, "HSE06": 0.1, "DD-PBE0": -0.16, "HISS": -0.24, "HSE06, relaxed": 0.03}, "(−1/−2)": {"r²SCAN": -0.78, "HSE06": -1.15, "DD-PBE0": -1.43, "HISS": -1.73, "HSE06, relaxed": -1.16}}, "those_levels_over_the_valence_edge_eV": {"(0/−2)": {"r²SCAN": 0.55, "HSE06": 1.39, "DD-PBE0": 1.74, "HISS": 1.87, "HSE06, relaxed": 1.45}, "(0/−1)": {"r²SCAN": 0.93, "HSE06": 2.02, "DD-PBE0": 2.37, "HISS": 2.62, "HSE06, relaxed": 2.04}, "(−1/−2)": {"r²SCAN": 0.17, "HSE06": 0.77, "DD-PBE0": 1.11, "HISS": 1.13, "HSE06, relaxed": 0.85}}, "correlation_energy_U,_the_second_electron's_level_less_the_first's_eV": {"r²SCAN": -0.76, "HSE06": -1.25, "DD-PBE0": -1.26, "HISS": -1.49, "HSE06, relaxed": -1.19}, "stablest_of_these_charges_at_the_conduction_edge,_before_any_hop": {"r²SCAN": "−2", "HSE06": "−2", "DD-PBE0": "−2", "HISS": "−2", "HSE06, relaxed": "−2"}, "those_methods_agree_on_it": true, "notes": ["At charge −2, this is the form into which it settled while its hops were searched, 0.86 eV under the first search's lowest in r²SCAN.", "At charge −1, r²SCAN's search also reached a form that is 0.29 eV lower, but isn't counted, as it traps its charge on other atoms."], "note_on_the_runs": "A run of rough relaxations has up to four, with the time of all and the steps of the longest.", "run_times": ["rough r²SCAN relaxations of a search, in our DFT code, 43 runs (180 to 181 atoms): 125 to 1,158 s each on 4 vCPUs (AMD EPYC, AMD EPYC 9755, Intel Xeon).", "relaxations with a learned potential, and not DFT, 2 runs (181 atoms): 7 to 12 s each on one shared H100.", "r²SCAN relaxation and single point, in our DFT code, 5 runs (181 atoms): 212 to 1,177 s each on 8 vCPUs (AMD EPYC, AMD EPYC 9755, Intel Xeon).", "single points in HSE06, DD-PBE0, HISS, with the search for lower states, in our DFT code, 5 runs (181 atoms): 39 to 122 s each on one H100.", "HSE06 relaxation and single point, in our DFT code, 7 runs (181 atoms): 23 to 67 s each on one H100.", "r²SCAN force constants by finite differences, in our DFT code, 4 runs (180 to 181 atoms): 302 to 999 s each on 8 vCPUs (AMD EPYC, AMD EPYC 9755, Intel Xeon).", "the molecule O₂ in each method, in our DFT code (2 atoms): 53 s on one H200.", "rough r²SCAN relaxations of a search, in our DFT code (180 atoms): 66 s on 8 vCPUs (AMD EPYC).", "r²SCAN relaxation and single point, in our DFT code (180 atoms): 14 s on one H200.", "single points in HSE06, DD-PBE0, HISS, with the search for lower states, in our DFT code (180 atoms): 48 s on one H200.", "HSE06 relaxation and single point, in our DFT code (180 atoms): 25 s on one H200.", "single points in r²SCAN, HSE06, DD-PBE0, HISS, with the search for lower states, in our DFT code (180 atoms): 130 s on one H200.", "single points in HSE06, with the search for lower states, in our DFT code (180 atoms): 45 s on one H200."]}